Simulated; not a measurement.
{"material": "amorphous Sn₆₇In₂₂Ga₁₁ oxide", "family": "amorphous oxide semiconductors", "design": {"base": "Sn", "second": "In", "second_percent": 22, "third": "Ga", "third_percent": 11, "fourth": null, "fourth_percent": 0}, "nominal_atomic_percent": {"Ga": 3.88, "In": 7.76, "O": 64.73, "Sn": 23.63}, "method": "One cell of this glass, which learned potentials quenched from the melt and DFT then relaxed. One cell's values scatter about the glass's. Springs kept the hot anions from pairing. So fast a quench leaves more disorder than a real glass has, and the composition may really crystallise or unmix. VASP then calculated the cells in r²SCAN+rVV10 at one k-point, without spin. A cell counts as relaxed if no force is over 0.15 eV/Å. A learned potential proposes how the ions follow a strain or a field, and directions in which it slides are pinned. That can leave one cell's modulus a fifth too high. The moduli are Voigt's averages, an upper bound. Neighbours are counted within 1.32 times the cation's usual distance to its three nearest anions, and their means are over the cations. The mean bond length averages each kind of bond's median. The formation energy is from the elements' crystals and molecules, whose runs had their own cutoff and k-meshes, with no correction. The electrons' responses are plain r²SCAN's. ε∞ is from our DFT code, by perturbation theory on a 3×3×3 mesh, with the cells as VASP had relaxed them. The ions' part of κ is VASP's, with Born charges from a finite field at one k-point. The spectrum is VASP's, of independent electrons on a 3×3×3 mesh, with the empty bands raised by HSE06's shift. Tauc's line is fitted where α is 30,000 to 200,000 per cm, and no gap is given where it ends well below the cells' lowest transitions. The index is at 633 nm, from our DFT code's ε∞, with that spectrum's dispersion.", "check_against_measurements": {"summary": "Against measurements on dense films and bulk glasses of oxides and oxynitrides, this method's mean error, and its root-mean-square error in a change, were: density 1% low and 5% (45 cases); Young's modulus 18% low and 21% (29 cases); index 1% high and 3% (34 cases); dielectric constant κ 3% low and 37% (76 cases); Tauc gap 13% low and 23% (31 cases, and 1 with no value). Over amorphous materials of all sorts, they were 1% high and 2% for 50 bond lengths, and 1% high and 13% for 53 coordination numbers. No formation energy or thermal conductivity was compared. Those cases had ε∞ from VASP's finite field at one k-point, so the index and κ with our DFT code's ε∞ haven't been compared with measurements.", "properties": {"density": {"bar": "met", "least_change_taken_as_resolved": "12%"}, "Young's modulus": {"bar": "missed, with an error in a change of 21% (23% among films), against a bar of 11% and 64% for predicting no change", "least_change_taken_as_resolved": "26%"}, "refractive index": {"bar": "missed, with an error in a change of 4.1% among films, against a bar of 3.5% and 19% for predicting no change", "least_change_taken_as_resolved": "7%"}, "dielectric constant κ": {"bar": "missed, with an error in a change of 37% (45% among films), against a bar of 15% and 90% for predicting no change", "least_change_taken_as_resolved": "57%"}, "mean bond length": {"bar": "missed, with an error in a change of 2.7% among films, against a bar of 2% and 22% for predicting no change", "least_change_taken_as_resolved": "4%"}, "mean coordination number": {"bar": "missed, with an error in a change of 13% (15% among films), against a bar of 10% and 69% for predicting no change", "least_change_taken_as_resolved": "17%"}}}, "atoms_in_the_cell": {"Ga": 4, "In": 8, "O": 66, "Sn": 24}, "density_g_per_cm3": 6.638, "youngs_modulus_gpa": 104.538, "mean_coordination": 5.722, "mean_bond_length_angstrom": 2.073, "formation_energy_ev_per_atom": -1.789, "static_dielectric_constant": 16.999, "refractive_index": 2.142, "bulk_modulus_gpa": 124.249, "shear_modulus_gpa": 38.44, "electronic_dielectric_constant": 4.356, "hse06_gap_between_levels_at_gamma_ev": 2.367, "failures": [], "structure_from_the_learned_potential": {"cubic_cell_side_angstrom": 10.85, "positions_angstrom": {"Ga": [[2.612, 8.227, 1.632], [3.36, 8.967, 7.553], [5.135, 9.019, 3.7], [0.674, 2.343, 2.887]], "In": [[5.106, 4.065, 8.081], [2.097, 5.336, 2.112], [6.834, 6.16, 10.007], [9.195, 1.783, 5.475], [7.0, 0.688, 2.494], [4.357, 10.654, 0.381], [3.219, 4.386, 5.36], [0.894, 3.136, 7.78]], "O": [[2.393, 2.154, 2.244], [5.533, 2.968, 10.68], [4.21, 10.662, 7.041], [8.538, 7.121, 0.932], [2.531, 9.951, 0.926], [0.246, 5.822, 1.023], [8.642, 0.541, 3.788], [2.526, 7.296, 7.987], [9.941, 8.492, 6.589], [3.247, 5.938, 3.936], [7.647, 1.633, 0.469], [8.867, 3.707, 4.57], [8.4, 9.026, 9.298], [4.684, 5.53, 9.537], [7.034, 6.491, 7.936], [6.048, 5.464, 4.265], [3.725, 6.734, 1.372], [1.281, 4.021, 5.919], [9.166, 3.641, 0.588], [4.678, 2.939, 4.787], [6.74, 4.454, 6.509], [0.716, 4.162, 3.212], [5.743, 9.893, 1.837], [7.155, 3.772, 9.048], [9.597, 5.93, 6.421], [0.18, 2.981, 9.789], [8.977, 5.675, 9.363], [2.389, 4.482, 0.085], [6.87, 2.828, 2.819], [8.628, 1.171, 8.958], [5.494, 0.005, 4.264], [10.845, 9.09, 1.196], [0.208, 8.698, 8.746], [6.493, 5.383, 1.108], [2.009, 9.144, 6.184], [4.452, 8.019, 5.238], [0.611, 9.884, 3.969], [1.507, 1.12, 7.387], [4.298, 5.464, 6.718], [4.802, 1.407, 1.812], [7.11, 1.905, 5.635], [3.099, 3.193, 7.991], [6.158, 8.082, 10.511], [1.06, 6.639, 5.533], [10.1, 0.24, 6.548], [10.762, 0.133, 9.803], [2.858, 0.897, 5.011], [9.707, 3.312, 7.13], [9.081, 8.586, 3.301], [7.116, 7.94, 5.477], [9.7, 6.24, 3.775], [4.085, 4.17, 2.238], [8.351, 10.223, 1.389], [2.85, 10.026, 9.063], [10.527, 1.295, 1.682], [0.875, 5.517, 8.774], [6.134, 7.674, 2.822], [1.974, 7.635, 10.708], [5.065, 8.196, 7.803], [3.339, 8.993, 3.216], [5.814, 10.764, 9.748], [0.255, 1.737, 4.554], [7.199, 10.337, 7.247], [5.414, 1.905, 7.877], [1.34, 7.342, 2.787], [3.294, 1.456, 10.286]], "Sn": [[7.248, 8.559, 1.317], [2.41, 7.817, 4.599], [7.185, 3.551, 0.998], [5.743, 6.782, 6.303], [3.303, 1.153, 8.281], [1.118, 0.126, 5.574], [6.76, 3.655, 4.664], [1.197, 9.506, 10.298], [5.095, 5.925, 2.583], [3.677, 2.972, 0.682], [10.563, 4.797, 4.903], [8.376, 4.774, 7.639], [10.2, 7.304, 2.037], [6.749, 1.706, 9.413], [9.993, 10.354, 2.681], [6.538, 9.114, 8.745], [0.526, 7.222, 7.403], [2.792, 6.126, 9.665], [9.576, 10.112, 8.181], [5.867, 0.512, 6.226], [10.463, 4.833, 10.335], [9.72, 1.653, 10.672], [3.876, 1.52, 3.548], [8.984, 7.627, 5.1]]}}, "structure_relaxed_by_dft": {"cubic_cell_side_angstrom": 10.848, "positions_angstrom": {"Ga": [[2.617, 8.23, 1.629], [3.354, 8.965, 7.539], [5.144, 9.02, 3.714], [0.677, 2.343, 2.883]], "In": [[5.107, 4.063, 8.086], [2.103, 5.337, 2.105], [6.843, 6.166, 10.007], [9.195, 1.782, 5.477], [7.008, 0.697, 2.498], [4.358, 10.655, 0.399], [3.217, 4.396, 5.349], [0.896, 3.141, 7.777]], "O": [[2.404, 2.157, 2.246], [5.525, 2.964, 10.676], [4.203, 10.667, 7.039], [8.537, 7.114, 0.932], [2.523, 9.958, 0.923], [0.251, 5.822, 1.017], [8.651, 0.54, 3.784], [2.518, 7.284, 7.968], [9.936, 8.494, 6.578], [3.251, 5.95, 3.935], [7.65, 1.63, 0.472], [8.868, 3.713, 4.575], [8.393, 9.014, 9.293], [4.694, 5.535, 9.537], [7.031, 6.487, 7.922], [6.044, 5.467, 4.28], [3.737, 6.739, 1.373], [1.282, 4.019, 5.916], [9.166, 3.648, 0.596], [4.681, 2.937, 4.786], [6.739, 4.418, 6.523], [0.719, 4.169, 3.204], [5.752, 9.9, 1.844], [7.17, 3.771, 9.075], [9.596, 5.925, 6.424], [0.18, 2.974, 9.791], [8.98, 5.686, 9.357], [2.396, 4.482, 0.076], [6.873, 2.842, 2.817], [8.623, 1.164, 8.952], [5.498, 0.005, 4.275], [10.847, 9.078, 1.187], [0.193, 8.682, 8.745], [6.492, 5.381, 1.112], [1.994, 9.143, 6.177], [4.437, 8.025, 5.252], [0.61, 9.879, 3.968], [1.503, 1.123, 7.386], [4.299, 5.456, 6.72], [4.811, 1.411, 1.815], [7.113, 1.894, 5.613], [3.097, 3.194, 8.005], [6.156, 8.086, 10.519], [1.054, 6.638, 5.523], [10.097, 0.236, 6.546], [10.753, 0.122, 9.803], [2.85, 0.892, 5.004], [9.703, 3.299, 7.143], [9.07, 8.591, 3.295], [7.102, 7.948, 5.463], [9.691, 6.241, 3.77], [4.091, 4.171, 2.242], [8.362, 10.23, 1.37], [2.831, 10.019, 9.053], [10.536, 1.294, 1.67], [0.867, 5.506, 8.765], [6.14, 7.671, 2.822], [1.989, 7.631, 10.694], [5.057, 8.191, 7.815], [3.345, 9.003, 3.215], [5.803, 10.767, 9.749], [0.257, 1.739, 4.556], [7.192, 10.329, 7.248], [5.418, 1.906, 7.878], [1.339, 7.343, 2.784], [3.284, 1.45, 10.291]], "Sn": [[7.255, 8.565, 1.324], [2.4, 7.827, 4.591], [7.185, 3.552, 0.989], [5.73, 6.793, 6.309], [3.292, 1.15, 8.289], [1.111, 0.126, 5.578], [6.765, 3.657, 4.666], [1.193, 9.494, 10.29], [5.101, 5.924, 2.588], [3.676, 2.972, 0.684], [10.566, 4.802, 4.896], [8.373, 4.763, 7.641], [10.2, 7.3, 2.035], [6.748, 1.704, 9.416], [9.998, 10.351, 2.672], [6.526, 9.117, 8.753], [0.514, 7.207, 7.4], [2.797, 6.121, 9.648], [9.568, 10.107, 8.178], [5.865, 0.522, 6.236], [10.454, 4.829, 10.334], [9.721, 1.646, 10.666], [3.886, 1.517, 3.554], [8.973, 7.632, 5.093]]}}, "run_times": ["r²SCAN response to a field in our DFT code, 3 runs (102 atoms): 28 to 29 s each on one H100."]}